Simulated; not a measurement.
{"formula": "CaPt3AuB", "space_group": "P6/mmm", "property": "Mössbauer parameters", "of": {"nucleus": "197Au"}, "method": {"name": "r²SCAN", "program": "dft", "known_error": "Those of linear gold(I) were 11 to 38% too small, and those of square-planar gold(III) up to 1.9 mm/s off, most of all where the measured one is near zero."}, "notes": ["Spin–orbit coupling is left out, which can move the gradients at and beside Pt and Au. In our tests it moved some heavy elements' by next to nothing, and Bi's in Bi₂Se₃ by over half."], "structure": {"cell": {"a": 5.519, "c": 7.57}, "sites": [["Ca", "1a", 0, 0, 0], ["Ca", "1b", 0, 0, 0.5], ["Pt", "6i", 0.5, 0, 0.306], ["Au", "2c", "1/3", "2/3", 0], ["B", "2d", "1/3", "2/3", 0.5]], "relaxed_in": "r²SCAN", "starting_structure": "a calculated one, made by putting other elements into a structure from the Materials Project or the Crystallography Open Database and relaxing it with the learned potential PET-OMat"}, "values": {"sites": {"Au": {"isomer_shift_mm_per_s": null, "quadrupole_splitting_mm_per_s": -2.98, "Vzz_1e21_V_per_m2": -28.1, "asymmetry": 0, "Vzz_axis": "along c"}}}, "ground_state": {"method": "r²SCAN", "program": "dft", "energy_above_hull_meV_per_atom": 0, "magnetic_order": "none"}, "notes_on_the_results": {"notes": ["The parameters are for atoms at rest. Velocities are for the γ ray of 77.3 keV. The splitting has the sign of eQVzz, for the ground level's tabulated quadrupole moment Q of +547 mb (Stone, IAEA, INDC(NDS)-0833, 2021).", "At Au the isomer shift comes out as +2.14 mm/s.", "By Löwdin's projections in the DFT code, Au's d orbitals hold 9.69 electrons, and dxy + dx²−y² − (dxz + dyz)/2 − dz² is +0.07, with z along the axis of Vzz. These counts move charge from anions to cations, so they compare only between sites with like neighbours, and to about 0.03 electron. A positive imbalance makes Vzz more positive, but uneven p orbitals, which aren't counted, often outweigh it.", "The isomer shift is against a source in Pt, from the density at the nucleus by a straight line that is fitted to the measured shifts of 12 sites. It misses those by nearly a fifth of their range, so the shift isn't given as a value."]}, "run_times": {"this_property": ["r²SCAN single point with electric field gradients (12 atoms, 1,296 k-points): 55 s on 4 vCPUs (Intel Xeon).", "r²SCAN single point with electric field gradients on a coarser k-mesh as a check (12 atoms, 567 k-points): 17 s on 4 vCPUs (Intel Xeon).", "r²SCAN single point (12 atoms, 567 k-points): 22 s on 4 vCPUs (AMD EPYC).", "Together these used 6.3 vCPU-minutes."]}}